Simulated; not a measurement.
{"formula": "Cu2MgO3", "space_group": "Pmmn", "property": "lattice thermal conductivity", "of": {"temperature_K": 300}, "method": {"name": "the phonons' Boltzmann equation with three-phonon, four-phonon and isotope scattering but none by spins, and wave-like tunnelling between branches, on forces from r²SCAN", "program": "The DFT code, phono3py 4.13 and FourPhonon 1.3, with our own scripts for the force constants", "known_error": "In our test of r²SCAN near 300 K on 44 crystals that are bonded in three dimensions, it lay typically 13% above single crystals' measured values and 50% above polycrystals', and one in ten was off by a factor of 2. None of those was a metal or a magnet, or held hydrogen."}, "notes": ["The crystal is taken as perfectly ordered, and any mixing of its elements on one kind of site, as in a solid solution, would usually lower the conductivity, and greatly if their masses differ widely.", "The conductivity is a mean over directions, for the perfect lattice as it is at 0 K, whether or not that survives to this temperature.", "The force constants were fitted to the forces in 58 randomly displaced supercells, with Born charges found by perturbation theory with PBEsol+U, on the crystal as relaxed in that.", "The strongest bonds set the cubic forces' share, which says little of a loosely held atom.", "The carriers' medians are weighted by the heat that each mode carries, and that of the free path needn't be the product of the other two. These medians follow whichever modes still carry the heat, so more scattering can raise them.", "Branches are counted from the lowest at each wavevector.", "The phonons' mesh has 715 wavevectors, and a listed mode's share of the heat is that of all its equivalent wavevectors together. The modes nearest Γ also stand for the longer waves that the mesh misses, so their shares, and those of the lowest frequencies, depend on the mesh.", "Tunnelling between branches is in the conductivity, and is left out of the shares of the heat and of the medians. Tunnelling isn't calculated again for any figure in grains, with one isotope or without four-phonon scattering.", "The grains' walls are taken to scatter every phonon.", "The heat capacity and the diffusivity too are the vibrations' alone.", "Wavevectors q are in the reciprocal axes of the conventional cell.", "The remaining notes are on the crystal's structure and ground state.", "r²SCAN can choose the wrong magnetic order, or give one to a crystal that really has none."], "caution": "The crystal's structure or ground state is in some doubt; see the notes after the results.", "structure": {"origin_choice": 2, "cell": {"a": 4.001, "b": 9.383, "c": 3.184}, "sites": [["Cu", "4e", 0.25, 0.5868, 0.1646], ["Mg", "2a", 0.25, 0.25, 0.3815], ["O", "2b", 0.25, 0.75, 0.5233], ["O", "4e", 0.25, 0.097, 0.8897]], "relaxed_in": "r²SCAN", "starting_structure": "a measured one from the Crystallography Open Database"}, "values": {"conductivity_W_per_m_K": 18, "conductivity_by_axis_W_per_m_K": {"a": 22, "b": 18, "c": 13}, "isotopically_pure_conductivity_W_per_m_K": 18, "conductivity_in_100_nm_grains_W_per_m_K": 8.9, "lattice_thermal_diffusivity_mm2_per_s": 5.4, "isochoric_heat_capacity_MJ_per_m3_K": 3.31, "heat_carriers": {"median_free_path_nm": 88, "median_speed_km_per_s": 3.4, "median_lifetime_ps": 26, "percent_of_heat_capacity_that_carries_half_the_heat": 0.47}, "frequency_below_which_heat_is_carried_cm-1": {"50%": 64, "90%": 225}, "percent_of_heat_by_frequency_cm-1": {"0 to 50": 40, "50 to 100": 26, "100 to 150": 15, "150 to 200": 7, "200 to 250": 3, "250 to 300": 2, "300 to 350": 2, "over 350": 4}, "percent_of_heat_by_branch": {"1": 19, "2": 35, "3": 14, "4": 3, "5": 5, "6": 3, "7 to 36": 21}, "modes_that_carry_the_most_heat": [{"branch": 2, "at": "q = (0, 1/5, 0)", "equivalent_wavevectors": 2, "frequency_cm-1": 31, "speed_km_per_s": 4.3, "lifetime_ps": 490, "percent_of_heat": 8.5}, {"branch": 2, "at": "q = (0, 1/5, 1/13)", "equivalent_wavevectors": 4, "frequency_cm-1": 40, "speed_km_per_s": 3.8, "lifetime_ps": 220, "percent_of_heat": 5.8}, {"branch": 2, "at": "q = (0, 0, 1/13)", "equivalent_wavevectors": 2, "frequency_cm-1": 27, "speed_km_per_s": 3.4, "lifetime_ps": 450, "percent_of_heat": 5.7}, {"branch": 2, "at": "q = (1/11, 0, 0)", "equivalent_wavevectors": 2, "frequency_cm-1": 31, "speed_km_per_s": 4.1, "lifetime_ps": 280, "percent_of_heat": 4.8}, {"branch": 1, "at": "q = (1/11, 0, 0)", "equivalent_wavevectors": 2, "frequency_cm-1": 26, "speed_km_per_s": 3.5, "lifetime_ps": 320, "percent_of_heat": 4.2}, {"branch": 3, "at": "q = (0, 2/5, 1/13)", "equivalent_wavevectors": 4, "frequency_cm-1": 66, "speed_km_per_s": 3.9, "lifetime_ps": 95, "percent_of_heat": 2.1}, {"branch": 1, "at": "q = (0, 1/5, 1/13)", "equivalent_wavevectors": 4, "frequency_cm-1": 33, "speed_km_per_s": 3.0, "lifetime_ps": 120, "percent_of_heat": 2.0}, {"branch": 3, "at": "q = (0, 1/5, 0)", "equivalent_wavevectors": 2, "frequency_cm-1": 38, "speed_km_per_s": 4.6, "lifetime_ps": 85, "percent_of_heat": 1.7}], "heat_capacity_weighted_anharmonic_linewidth_percent_of_frequency": 1.5, "cubic_forces_at_classical_thermal_displacements_percent_of_harmonic": 19, "four_phonon_percent_of_heat_carrying_phonons_scattering": 6, "tunnelling_percent_of_conductivity": 2}, "ground_state": {"method": "r²SCAN", "program": "dft", "energy_above_hull_meV_per_atom": 35, "magnetic_order": "antiferromagnetic"}, "notes_on_the_results": {"notes": ["The forces are those of the antiferromagnetic state that was calculated, at 0 K. Its spins then have less symmetry than the crystal, so the fit averages the force constants over their domains, and misses the harmonic forces by 1.1%. Heat that the spins carry is left out, and so is their scattering of phonons. That scattering would lower the lattice's part, above all where the spins are disordered. In our test at 300 K, MnF₂, MnO and MnTe, and NiO and Fe₂O₃ with a U, came out at 0.7 to 1.4 times their measured conductivities, but Cr₂O₃ at 3.4 times.", "The conductivity would be 7% higher without four-phonon scattering, and 2% lower in the relaxation-time approximation.", "Our own correction for the longest sound waves, which phono3py's mesh samples poorly, gives 16% of the conductivity.", "A separate calculation of its harmonic spectrum, by frozen waves, found no imaginary mode at its own wavevectors.", "The remaining notes are on the crystal's structure and ground state.", "Without a U, the gap in r²SCAN of a compound with moments on an open d shell can be several times too narrow."]}, "run_times": {"this_property": ["Drawing of randomly displaced supercells: 3 s on 4 vCPUs (AMD EPYC).", "r²SCAN single point, 62 runs (spin-polarised): from 22 s (72 atoms, 2×2×2 k-mesh) to 2.7 min (120 atoms, 18 k-points) on 16 vCPUs (AMD EPYC), summing to 63 min.", "PBEsol+U single point, 4 runs (24 atoms, spin-polarised): from 11 s to 13 s (both of those: 40 k-points) on 4 vCPUs (AMD EPYC), summing to 46 s.", "PBEsol+U single point (24 atoms, 168 k-points, spin-polarised): 13 s on 16 vCPUs (AMD EPYC).", "PBEsol+U search for the lowest filling of the orbitals, 2 runs (24 atoms, 15 k-points, spin-polarised, light settings): 7 to 18 s each on 4 vCPUs (AMD EPYC).", "PBEsol+U relaxation (24 atoms, 40 k-points, spin-polarised, 7 steps): 16 s on 16 vCPUs (AMD EPYC).", "PBEsol+U single point with band energies, 3 runs (24 atoms, 168 k-points, spin-polarised): from 20 s (bands at 101 k-points) to 25 s (bands at 81 k-points) on 16 vCPUs (AMD EPYC), summing to 67 s.", "PBEsol+U DFPT permittivity and Born charges with their ground state (24 atoms, 70 k-points, 288-point k-mesh for the field's response in a reduced basis, spin-polarised): 9.4 min on 32 vCPUs (AMD EPYC).", "phono3py and FourPhonon, phonon Boltzmann transport with three-phonon scattering and randomly sampled four-phonon processes, after a fit of force constants to given forces (12 atoms, 715 three-phonon q-points): 6.5 min on 16 vCPUs (AMD EPYC).", "Together these used 24 vCPU-hours."]}}